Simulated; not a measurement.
{"formula": "In6Se7", "space_group": "P2_1/m", "property": "point defect", "of": {"defect": "N on Se's site", "site": ["Se", "2e", 0.1637, 0.25, 0.4938]}, "method": {"name": "HSE06 supercell at one k-point, with the atoms held where r²SCAN+rVV10 left them after a search in PBEsol, and corrected for its size", "program": "VASP 6.6.1, with our DFT code for the band gap and the permittivities, and pydefect 0.10.1 for the correction", "known_error": "Only two deep acceptors' levels were checked, which were 0.06 and 0.13 eV deeper than measured; those tests had no host whose gap r²SCAN closes."}, "notes": ["Only the nearest neighbours are listed, so longer bonds may be left out."], "caution": "Some of these results are doubtful; see the notes after them.", "values": {"host_band_gap_eV": 0.31, "stable_charges": [1, -1], "further_charges_may_be_stable": true, "transition_levels": [{"charges": "+1/-1", "above_valence_band_eV": 0.03, "below_conduction_band_eV": 0.28}]}, "structure": {"cell": {"a": 9.465, "b": 4.065, "c": 17.705, "beta": 100.79}, "sites": [["In", "2e", 0.0172, 0.25, 0.1048], ["In", "2e", 0.0679, 0.25, 0.6253], ["In", "2e", 0.328, 0.25, 0.967], ["In", "2e", 0.4709, 0.25, 0.7725], ["In", "2e", 0.6471, 0.25, 0.4529], ["In", "2e", 0.8187, 0.25, 0.6873], ["Se", "2e", 0.1218, 0.25, 0.8412], ["Se", "2e", 0.1637, 0.25, 0.4938], ["Se", "2e", 0.2429, 0.25, 0.2262], ["Se", "2e", 0.5307, 0.25, 0.0933], ["Se", "2e", 0.5559, 0.25, 0.5926], ["Se", "2e", 0.7539, 0.25, 0.3192], ["Se", "2e", 0.8303, 0.25, 0.9674]], "relaxed_in": "r²SCAN+rVV10", "starting_structure": "a calculated one from the Materials Project"}, "ground_state": {"method": "r²SCAN+rVV10", "program": "our DFT code", "energy_above_hull_meV_per_atom": 16, "magnetic_order": "none"}, "notes_on_the_results": {"notes": ["Charges from +1 to −1 were calculated, in a supercell of 78 atoms whose images lie 9.5 Å apart. There, at one mean-value k-point, away from Γ, VASP relaxed nine defect structures with PBEsol, and then, with r²SCAN+rVV10, the best at each charge that the defect held. A relaxation stops, often at its first step in the second functional, once it is predicted to gain under 4 meV more in the first or 8 meV in the second, and that gain is counted. One that runs out of steps may have up to 50 meV left. The size correction (after Kumagai and Oba) uses a static permittivity of 24 to 55 by axis, from our DFT code's perturbation theory with r²SCAN. That functional gives this crystal a direct gap of only 0.06 eV, so the permittivity is a rough one, from a coarse k-mesh that avoids the points of high symmetry. Of three sites it is on the one that is lowest at a charge of −1, by 0.02 and 0.24 eV in PBEsol. Its other charges were started only there, and on another site its levels may differ. Of the seven sites that Se has, only three were calculated.", "VASP then ran HSE06 on three of the defect's structures and on the perfect cell, with the atoms held. Those are the states that were stable in r²SCAN or might become so, and the hybrid hasn't tested any other charge. The valence-band top is the perfect cell's highest level, moved by r²SCAN's step from its k-point to the true top, and the gap of 0.3 eV is HSE06's by our DFT code.", "As the Fermi level rises through the gap, the defect's charge goes from +1 to −1. (+1/−1) lies 0.03 eV above the valence-band top and 0.28 eV below the conduction-band bottom. It takes more than one electron at once, but there the charge 0 lies 0.03 eV higher by a hydrogen-like estimate, so near that a negative U isn't shown.", "Counting from the valence-band top, the study from r²SCAN+rVV10's energies, in the same gap, has (0/−1) shallow, under 0.01 eV from the valence-band top by a hydrogen-like model.", "At a charge of −1, it has 4 In at 2.19 to 2.26 Å, where Se had 3 In at 2.65 to 2.76 Å, and lies 0.4 Å off the site, and one In atom has moved 1.3 Å towards the defect's site. At a charge of +1, it has 4 In at 2.19 to 2.27 Å, where Se had 3 In at 2.65 to 2.76 Å, and lies 0.4 Å off the site, and 2 In atoms have moved 1.2 to 1.3 Å off their sites.", "In HSE06 some of the charge is in a band at a charge of 0, so that state is left out.", "A charge of 0 came out stable in r²SCAN, and here its energy is only an estimate, so the level that skips it may be false.", "The level (+1/−1) lies so near the valence-band top that the charge +1 may not be stable.", "In r²SCAN+rVV10 the crystal's bands meet or nearly do, so its step to the valence-band top is rough.", "The remaining notes are on the crystal's structure and ground state.", "The ground state's bands, in r²SCAN+rVV10, touch or overlap only slightly, and that functional can close a real gap."]}, "run_times": {"this_property": ["Our DFT code, r²SCAN single point (26 atoms, 16 k-points): 12 s on 4 vCPUs (AMD EPYC 9R05).", "Our DFT code, r²SCAN single point (26 atoms, 60 k-points): 17 s on 16 vCPUs (AMD EPYC).", "Our DFT code, r²SCAN single point with band energies, 4 runs (26 atoms): from 14 s (36 k-points, bands at 22 k-points) to 46 s (36 k-points, bands at 113 k-points) on 16 vCPUs (AMD EPYC), summing to 98 s.", "Our DFT code, HSE06 single point with band energies, 2 runs (26 atoms, 18 k-points): 5.1 min (bands at 5 k-points) and 6.7 min (bands at 2 k-points) on 32 vCPUs (AMD EPYC).", "Our DFT code, r²SCAN DFPT permittivity and Born charges with their ground state (26 atoms, 18 k-points): 13 min on 16 vCPUs (AMD EPYC).", "Our DFT code, r²SCAN DFPT Γ-point phonons with their ground state (26 atoms, 18 k-points): 97 min on 16 vCPUs (AMD EPYC).", "pydefect, finite-size charge corrections, 10 runs: 2 to 3 s each on 4 vCPUs (AMD EPYC), summing to 28 s.", "Its runs, timed or not, include those on the perfect crystal, and the semilocal search for the defect's structures."]}}